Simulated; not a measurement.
{"title": "Ligand's decomposition on a metal, on bare Co(0001): first OMe is adsorbed alone; and in this step it breaks at its C–H bond", "sort": "ligand's decomposition on a metal", "process": "Steps of this sort occur in chemical vapour and atomic layer deposition. These molecules and this surface are one of many combinations that were calculated for comparison, and need not be a working process.", "equation": "OMe* → H₂C=O* + H*", "notation": "A star marks what is bound to the surface.", "surface": "bare Co(0001), carrying the product of MeOH → OMe* + H", "molecules": ["MeOH, methanol"], "series": [{"series": "on several surfaces: first OMe is adsorbed alone; and in this step it breaks at its C–H bond", "what_changes": "the surface", "here": "bare Co(0001)"}, {"series": "on bare Co(0001): first L is adsorbed alone; and in this step it breaks at its C–H bond", "what_changes": "the ligand L", "here": "OMe"}], "method": {"slab": "The slab was cut from the bulk crystal, with 4 atomic layers. The lowest 2 are held at the bulk's places. The cell has r²SCAN+rVV10's own lattice constants. For this record DFT relaxed all but the 32 held atoms of the slab's 69 (Co₆₄CH₃O), in a periodic cell of 9.85 by 9.85 Å at 120° (0.84 nm²) that is 22.5 Å high.", "dft": "Plane-wave PAW DFT in our DFT code, with a cutoff of 540 eV (around which the plane waves fade out), a 3×3 mesh of k-points shifted from Γ by 0.5 and 0.5 of a step, Gaussian smearing of 0.2 eV and a dipole correction. Structures were converged on r²SCAN+rVV10's own forces, to 0.03 eV/Å unless a doubt says otherwise, by our optimiser, in which a learned potential only chooses the next point. Each energy is then a single point with a search for lower electronic states, magnetic ones included. That search keeps the metal's magnetic order.", "search": "Paths were searched with the potential PET-MAD (PET-MAD-S 1.6, learned from r²SCAN without spin), with D3(BJ) added. From 9 choices of reacting atoms it relaxed 191 poses with the bonds half made, tried to climb from 3 of them to saddles, and drove the bonds from 20 other starts, and found 22 paths, repeats included. The choices were of these sorts: with the ligand's H brought to a Co atom bonded to nine Co and one O; with the ligand's H brought to a Co atom bonded to nine Co. A second learned potential made 122 further searches for saddles. The path that is given began as the second potential's proposal. 6 of the lowest paths were then tried in DFT. The record gives one that runs downhill from the gas if there is one, and otherwise the lowest, preferring those without side reactions. Each saddle has a negative curvature in DFT, and was followed down on both sides. A lower path, or another reaction altogether, may exist.", "zero_point_terms": "They are harmonic, from the vibrations of 8 atoms at and around the reacting bonds, with all the others held. Each is for r²SCAN+rVV10's own states, and needn't suit a method whose value is between others.", "warnings": "The optimiser's points go through the program's interface for dynamics, which can warn of a trajectory's energy whenever the search jumps to an unrelated structure. A real change of electronic state at a given structure shows against its single point, and is then listed as a doubt."}, "known_errors": ["This sort of step passed our check against measurements. Against 3 measured barriers to breaking a C–H bond of an alkyl or of formate, on Cu and Al, with zero-point terms added, r²SCAN+rVV10 was off by 0.17 eV on average (16% of their mean size), and too low in each. On the same structures the error was 0.20 eV (19%) in rev-vdW-DF2, 0.23 eV (22%) in RPBE. Of 2 differences over 0.3 eV between those cases, r²SCAN+rVV10 had the right sign in 2, and was off by 0.21 eV (30%) on average. One reference rests on a desorption peak with an assumed prefactor, and no other bond or metal was checked.", "In 97 random steps of this kind, searched with one potential, a second search with twice the tries found a path more than 0.1 eV lower, or one with no barrier, in 16, where barriers averaged 0.9 eV. Three slower ones hadn't ended, and neither search can find a mechanism that wasn't among its routes.", "On our structures, mostly of non-metals, VASP's single points repeated 133 of r²SCAN+rVV10's barriers to 0.008 eV on average (1% of their mean size), and 159 reaction energies to 0.012 eV (1%). A finer k-mesh moved such values by under 0.01 eV on average (under 1%), and by 0.17 eV at most.", "Energies are electronic ones, extrapolated to no smearing, with no zero-point, thermal or entropy terms and no spin–orbit coupling. They hold for this slab and coverage, and the slab's size wasn't varied for this case."], "reacting_bonds": {"site_and_mechanism": "with the ligand's H brought to a Co atom bonded to nine Co and one O", "bonds_to_break": ["C65–H68"], "pairs_that_the_search_drew_together": ["H68–Co56"], "bonds_free_to_break_or_stay": ["O66–Co52", "O66–Co53", "O66–Co56"]}, "outcome": "One saddle was found on the path.", "values": [{"quantity": "barrier", "definition": "The energy of the saddle less that of the surface before the step.", "eV": {"r²SCAN+rVV10": 0.93, "rev-vdW-DF2": 0.93, "RPBE": 1.07}, "agreement": "The slab's 2 methods with dispersion span 0.00 eV, or 0% of r²SCAN+rVV10's value.", "zero_point_term_to_add_eV": {"r²SCAN+rVV10": -0.18}}, {"quantity": "reverse barrier", "definition": "The energy of the saddle less that of the path's end.", "eV": {"r²SCAN+rVV10": 0.33, "rev-vdW-DF2": 0.38, "RPBE": 0.35}, "agreement": "The slab's 2 methods with dispersion span 0.05 eV, or 15% of r²SCAN+rVV10's value.", "zero_point_term_to_add_eV": {"r²SCAN+rVV10": -0.05}}, {"quantity": "reaction energy", "definition": "The energy of the path's end less that of the surface before the step. It's negative where the step releases energy. The product is the minimum in which this path ends, and may not be the lowest.", "eV": {"r²SCAN+rVV10": 0.6, "rev-vdW-DF2": 0.54, "RPBE": 0.71}, "zero_point_term_to_add_eV": {"r²SCAN+rVV10": -0.13}}, {"quantity": "reaction energy to the lowest product found", "definition": "The same equation's energy, to the lowest product of a separate search over sites and conformers, which a learned potential proposed and DFT relaxed. No path to that product was calculated. This case's series take this value. Its route or site, before it relaxed: with the ligand's H brought to a Co atom bonded to nine Co. In it C65 is bonded to H68, H67, O66 and Co56; O66 is bonded to C65, Co52, Co53 and Co56; H69 is bonded to Co58, Co57 and Co53.", "eV": {"r²SCAN+rVV10": 0.45, "rev-vdW-DF2": 0.47, "RPBE": 0.64}}], "rate_constants": {"about": "log₁₀ of rates in s⁻¹ over one saddle at one site, by harmonic transition-state theory. Each takes its method's energies, and r²SCAN+rVV10's quantum vibrations of the atoms that the zero-point terms cover, with those under 50 cm⁻¹ raised to that. The spread is that of the methods with dispersion. It isn't the whole error, since tunnelling, other paths, anharmonic motion and the other atoms' entropy are left out. None is given where a barrier is too low for the theory, or from a molecule that the method binds by under 3kT. They haven't been checked against measurements, and aren't rates of growth or etching.", "tables": [{"of": "From the surface before the step over the saddle.", "rates": [{"celsius": 100, "log10_per_second": {"r²SCAN+rVV10": 2.3, "rev-vdW-DF2": 2.4, "RPBE": 0.5}, "spread_in_decades": 0.1}, {"celsius": 200, "log10_per_second": {"r²SCAN+rVV10": 4.5, "rev-vdW-DF2": 4.6, "RPBE": 3.1}, "spread_in_decades": 0.1}, {"celsius": 300, "log10_per_second": {"r²SCAN+rVV10": 6.0, "rev-vdW-DF2": 6.0, "RPBE": 4.8}, "spread_in_decades": 0.0}, {"celsius": 400, "log10_per_second": {"r²SCAN+rVV10": 7.0, "rev-vdW-DF2": 7.1, "RPBE": 6.0}, "spread_in_decades": 0.1}]}, {"of": "Backwards from the path's end over the saddle.", "rates": [{"celsius": 100, "log10_per_second": {"r²SCAN+rVV10": 9.1, "rev-vdW-DF2": 8.4, "RPBE": 8.8}, "spread_in_decades": 0.7}, {"celsius": 200, "log10_per_second": {"r²SCAN+rVV10": 10.0, "rev-vdW-DF2": 9.4, "RPBE": 9.8}, "spread_in_decades": 0.6}, {"celsius": 300, "log10_per_second": {"r²SCAN+rVV10": 10.6, "rev-vdW-DF2": 10.1, "RPBE": 10.4}, "spread_in_decades": 0.5}, {"celsius": 400, "log10_per_second": {"r²SCAN+rVV10": 11.0, "rev-vdW-DF2": 10.6, "RPBE": 10.9}, "spread_in_decades": 0.4}]}]}, "states": {"about": "All of these are r²SCAN+rVV10's, unless a key names another method. An atom's number is its place in the cell, and a bonded neighbour is any atom within about 1.3 times the sum of the covalent radii, which at a saddle can be a mere contact. Energies count from the surface before the step, with any arriving gas far away. An imaginary wavenumber is from DFT's curvature along a direction that the optimiser's model gave, so its size is a lower limit. Stiff vibrations are the harmonic ones above 1300 cm⁻¹, of the atoms around the reacting bonds alone. Atoms' moments are Hirshfeld's. A d band's centre is taken from 10 eV below the Fermi level to 5 eV above. The dipole is the whole cell's, and is positive where its positive end is on top.", "in_order": [{"state": "the surface before the step", "is": "a minimum", "energy_eV": 0.0, "lengths_Å": {"C65–H68": 1.09, "H68–Co56": 3.36, "O66–Co52": 1.98, "O66–Co53": 1.98, "O66–Co56": 1.98}, "stiff_vibrations_per_cm": [1457, 1480, 1481, 3006, 3090, 3091], "bonded_neighbours_Å": {"Co52": "O66 1.98, 9 Co at 2.42 to 2.56", "Co53": "O66 1.98, 9 Co at 2.42 to 2.57", "Co56": "O66 1.98, 9 Co at 2.42 to 2.57", "C65": "H68 1.09, H67 1.09, H69 1.09, O66 1.43", "O66": "C65 1.43, Co52 1.98, Co56 1.98, Co53 1.98", "H68": "C65 1.09"}, "bader_charges_e": {"Co52": 0.19, "Co53": 0.19, "Co56": 0.19, "C65": 0.53, "O66": -1.18, "H68": 0.02}, "moments_muB": {"cell": 114.95, "Co52": 1.84, "Co53": 1.84, "Co56": 1.84, "C65": 0.01, "O66": 0.12, "H68": 0.0}, "work_function_eV": 4.48, "d_band_centres_from_the_fermi_level_eV": {"Co52": -1.78, "Co53": -1.78, "Co56": -1.78}, "cell's_moment_by_method_muB": {"r²SCAN+rVV10": 114.9, "rev-vdW-DF2": 106.7, "RPBE": 107.7}, "dipole_e_Å": 0.32}, {"state": "the path's start", "is": "a minimum", "energy_eV": 0.0, "lengths_Å": {"C65–H68": 1.09, "H68–Co56": 3.35, "O66–Co52": 1.98, "O66–Co53": 1.98, "O66–Co56": 1.98}}, {"state": "the saddle", "is": "a saddle", "energy_eV": 0.93, "lengths_Å": {"C65–H68": 1.59, "H68–Co56": 1.57, "O66–Co52": 2.03, "O66–Co53": 2.03, "O66–Co56": 2.09}, "imaginary_wavenumber_per_cm": 954, "stiff_vibrations_per_cm": [1475, 1752, 3040, 3134], "bonded_neighbours_Å": {"Co52": "O66 2.03, 9 Co at 2.42 to 2.55", "Co53": "O66 2.03, 9 Co at 2.42 to 2.55", "Co56": "H68 1.57, C65 2.06, O66 2.09, 9 Co at 2.43 to 2.55", "C65": "H67 1.09, H69 1.09, O66 1.37, Co56 2.06", "O66": "C65 1.37, Co53 2.03, Co52 2.03, Co56 2.09", "H68": "Co56 1.57"}, "bader_charges_e": {"Co52": 0.18, "Co53": 0.18, "Co56": 0.14, "C65": 0.5, "O66": -1.15, "H68": -0.12}, "moments_muB": {"cell": 115.03, "Co52": 1.86, "Co53": 1.86, "Co56": 1.47, "C65": -0.01, "O66": 0.12, "H68": -0.01}, "work_function_eV": 4.42, "dipole_e_Å": 0.35}, {"state": "the path's end", "is": "a minimum", "energy_eV": 0.6, "lengths_Å": {"C65–H68": 2.33, "H68–Co56": 1.64, "O66–Co52": 2.0, "O66–Co53": 2.01, "O66–Co56": 2.09}, "stiff_vibrations_per_cm": [1482, 3044, 3153], "bonded_neighbours_Å": {"Co52": "O66 2.00, 9 Co at 2.42 to 2.58", "Co53": "O66 2.01, 9 Co at 2.42 to 2.58", "Co56": "H68 1.64, C65 1.97, O66 2.09, 9 Co at 2.46 to 2.61", "C65": "H69 1.09, H67 1.09, O66 1.35, Co56 1.97", "O66": "C65 1.35, Co52 2.00, Co53 2.01, Co56 2.09", "H68": "Co56 1.64, Co55 1.73, Co60 1.73"}, "bader_charges_e": {"Co52": 0.17, "Co53": 0.17, "Co56": 0.23, "C65": 0.49, "O66": -1.15, "H68": -0.3}, "moments_muB": {"cell": 114.74, "Co52": 1.84, "Co53": 1.84, "Co56": 1.29, "C65": -0.09, "O66": 0.08, "H68": -0.01}, "work_function_eV": 4.5, "dipole_e_Å": 0.31, "other_bonds_since_the_reactants": "Co55–H68, Co56–C65 and Co60–H68 formed"}]}, "structures": {"about": "Positions in Å of the reacting groups and the atoms that hold them, with the vacuum along +z. The slab is periodic in its plane, so two bonded atoms may be printed a cell apart. The minima and saddles are r²SCAN+rVV10's.", "the path's start": "Co52 -2.52 7.08 12.07; Co53 -1.24 9.30 12.07; Co55 1.23 4.98 11.98; Co56 0.05 7.08 12.06; Co60 2.46 7.11 11.98; C65 -1.23 7.83 14.80; O66 -1.23 7.82 13.37; H67 -2.14 8.32 15.16; H68 -1.20 6.80 15.16; H69 -0.35 8.37 15.16", "the saddle": "Co52 -2.51 7.08 12.07; Co53 -1.23 9.29 12.07; Co55 1.24 4.97 11.99; Co56 0.05 7.08 12.15; Co60 2.47 7.11 11.99; C65 -0.29 7.28 14.17; O66 -1.33 7.88 13.51; H67 -0.58 6.39 14.72; H68 0.89 6.58 13.37; H69 0.34 7.98 14.72", "the path's end": "Co52 -2.52 7.09 12.05; Co53 -1.24 9.30 12.05; Co55 1.24 4.96 11.99; Co56 0.05 7.08 12.30; Co60 2.48 7.11 11.99; C65 -0.42 7.36 14.19; O66 -1.43 7.94 13.51; H67 -0.68 6.43 14.71; H68 1.32 6.35 13.02; H69 0.25 8.05 14.70"}, "run_times": ["search for the lowest product with the learned potential PET-MAD and D3(BJ), 2 runs (69 to 70 atoms): 197 to 255 s each on 16 vCPUs (AMD EPYC).", "first guesses at the step's saddles with the learned potential PET-MAD and D3(BJ), 2 runs (69 to 70 atoms): 168 to 239 s each on 16 vCPUs (AMD EPYC, Intel Xeon).", "relaxations with a learned potential, and not DFT, 2 runs (69 atoms): 18 to 30 s each on one shared H100.", "checks of the proposed structures with the learned potential PET-MAD and D3(BJ), 3 runs (69 to 70 atoms): 30 to 104 s each on 8 vCPUs (AMD EPYC, Intel Xeon).", "r²SCAN+rVV10 relaxation in our DFT code, with the learned potential PET-OMat choosing the steps (64 atoms): 409 s on 16 vCPUs (AMD EPYC).", "r²SCAN+rVV10 single point in our DFT code, with a search for lower electronic states, 12 runs (64 to 69 atoms): 407 to 1,183 s each on 16 vCPUs (AMD EPYC, Intel Xeon, Intel Xeon 6975P-C, Intel Xeon Platinum 8259CL).", "r²SCAN+rVV10 relaxation of a molecule in our DFT code, with the learned potential PET-MAD choosing the steps (6 atoms): 16 s on 8 vCPUs (AMD EPYC).", "r²SCAN+rVV10 single point of a molecule in our DFT code, with a search for lower electronic states (6 atoms): 18 s on 8 vCPUs (AMD EPYC).", "r²SCAN+rVV10 relaxation in our DFT code, with the learned potential PET-MAD choosing the steps, 8 runs (69 atoms): 384 to 1,760 s each on 16 vCPUs (AMD EPYC, Intel Xeon).", "search for the step's paths with the learned potential PET-MAD and D3(BJ) (69 atoms): 1,281 s on 16 vCPUs (Intel Xeon).", "searches for saddles and their ends with a learned potential, and not DFT, 3 runs (69 atoms): 6 to 48 s each on one shared H100.", "turning groups about their bonds, with no energies: 2 s on 4 vCPUs (AMD EPYC).", "r²SCAN+rVV10 search for saddles and their ends in our DFT code, with the learned potential PET-MAD choosing the steps (69 atoms): 5,863 s on 16 vCPUs (AMD EPYC).", "rev-vdW-DF2 single point in our DFT code, with a search for lower electronic states, 2 runs (69 atoms): 203 to 285 s each on 16 vCPUs (AMD EPYC 9755, Intel Xeon).", "RPBE single point in our DFT code, with a search for lower electronic states, 2 runs (69 atoms): 212 to 352 s each on 16 vCPUs (Intel Xeon).", "rev-vdW-DF2 single points on 2 structures in our DFT code, with a search for lower electronic states (69 atoms): 540 s on 16 vCPUs (Intel Xeon 6975P-C).", "RPBE single points on 2 structures in our DFT code, with a search for lower electronic states (69 atoms): 480 s on 16 vCPUs (AMD EPYC 9755).", "r²SCAN+rVV10 force constants by finite differences in our DFT code, 3 runs (69 atoms): 2,876 to 3,936 s each on 16 vCPUs (Intel Xeon, Intel Xeon 6975P-C)."]}